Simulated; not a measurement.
{"formula": "La2Cu3Ge5", "space_group": "Ibam", "property": "orbital make-up of the electronic states", "method": {"name": "r²SCAN, with Löwdin's projections of the states", "program": "our DFT code", "known_error": "In our tests on 61 crystals, our DFT code and VASP agreed within 0.05 eV on a centre and 1 point on a share nine times in ten, but another choice of orbitals often changes a share by 10 to 60% of itself, and typically moves a centre by 0.1 eV, or by 0.3 for an early metal's d and 0.7 for a metal's p."}, "notes": ["Our DFT code projects the states on free atoms' orbitals, made orthogonal by Löwdin's method, and our own script averages over energy, so counts and shares are approximate.", "A shell's centre is the mean energy of the middle 80% of its filled states, over all its element's atoms, and its marks are the means around their 10% and 90% points. Its count includes its share of the bonds, so a formally empty shell has one too.", "Energies are from the Fermi level, and states are counted down to −12 eV, or −17 for La 5d, Ge 4s and Ge 4p. A shell may have gaps between its marks, so its centre is a mean and needn't be a level. Weight in a distant band can pull a mark far out, and the centre too.", "Densities of states are of both spins, and are converged to about 5%, except beside narrow peaks and in dips. Those at the Fermi level are averaged over about 0.1 eV, so beside a steep edge they take in its tail.", "The rest of the states lies in shells that aren't named, such as most elements' outer s, or in no orbital, as between the atoms. Most metals' empty p shells aren't projected on, so their neighbours' counts and shares take in part of that weight.", "The d shell of La is wide enough to take in part of the neighbours' states, so its weight in the filled states and at the Fermi level can be too high.", "The f shell of La is empty in the free atom, so its count is mixed in from other states, and its weight in the filled states and at the Fermi level depends much on the projection."], "structure": {"cell": {"a": 9.868, "b": 12.331, "c": 6.171}, "sites": [["La", "8j", 0.245, 0.3755, 0], ["Cu", "4a", 0, 0, 0.25], ["Cu", "8j", 0.1181, 0.631, 0], ["Ge", "4b", 0.5, 0, 0.25], ["Ge", "8g", 0, 0.244, 0.25], ["Ge", "8j", 0.1396, 0.1115, 0]], "relaxed_in": "r²SCAN", "starting_structure": "a calculated one from the Alexandria database"}, "values": {"filled_shells": {"La 5d": {"electrons_per_atom": 2.2, "centre_eV": -3.27, "lower_mark_eV": -9.0, "upper_mark_eV": -0.8}, "La 4f": {"electrons_per_atom": 0.2, "centre_eV": -1.82, "lower_mark_eV": -5.5, "upper_mark_eV": -0.2}, "Cu 3d": {"electrons_per_atom": 9.7, "centre_eV": -3.8, "lower_mark_eV": -4.6, "upper_mark_eV": -2.7}, "Ge 4s": {"electrons_per_atom": 1.4, "centre_eV": -8.84, "lower_mark_eV": -11.5, "upper_mark_eV": -3.1}, "Ge 4p": {"electrons_per_atom": 2.9, "centre_eV": -3.52, "lower_mark_eV": -7.4, "upper_mark_eV": -1.0}}, "states_at_the_fermi_level_per_eV_per_atom": 0.31, "mean_states_per_eV_per_atom_in_ranges_from_the_fermi_level": {"−1.5 to 0 eV": 0.34, "−0.3 to 0 eV": 0.26, "0 to 0.3 eV": 0.3, "0 to 1.5 eV": 0.5}, "shares_at_the_fermi_level_percent": {"Ge 4p": 46, "La 5d": 19, "Cu 3d": 10, "Ge 4s": 9, "La 4f": 8, "the rest": 8}, "states_at_the_fermi_level_per_eV_per_atom_of_its_element": {"La 5d": 0.3, "La 4f": 0.12, "Cu 3d": 0.1, "Ge 4s": 0.058, "Ge 4p": 0.29}}, "ground_state": {"method": "r²SCAN", "program": "our DFT code", "energy_above_hull_meV_per_atom": 64, "magnetic_order": "none"}, "notes_on_the_results": {"notes": ["Within 1.5 eV of the Fermi level the density of states, per eV and atom and averaged over about 0.1 eV, is highest (0.90) at the upper end of that range. Within 1.5 eV of the Fermi level it is lowest (0.24) at −0.15 eV."]}, "run_times": {"this_property": ["Our DFT code, r²SCAN single point with density of states (20 atoms, 7×7×7 k-mesh, 13×13×13 k-mesh for the density of states): 5.1 min on 16 vCPUs (Intel Xeon)."]}}